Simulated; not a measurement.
{"formula": "CaSnSiO5", "space_group": "C2/c", "property": "the elastic constants, and the bulk, shear and Young's moduli", "method": {"name": "small strains, starting from the crystal as relaxed in SCAN", "program": "VASP 6.6.1", "run_in": "SCAN", "as_run": ["VASP strained the relaxed crystal, in SCAN."], "in_general": "The cell is strained slightly along each independent direction, its atoms are relaxed, and the elastic constants are read from the stresses, in the ground state's own method and magnetic order. The moduli are Hill's means for a dense polycrystal at 0 K. They say how a perfect crystal gives at first, and nothing of when it yields or breaks. Our DFT code, VASP or ABINIT gives the forces and stresses, and our own scripts fit the constants to them. Outside our DFT code they also relax the atoms, and they correct VASP's stress for its cutoff."}, "notes": ["VASP strained the relaxed crystal, in SCAN."], "caution": "Some of these results are doubtful; see the notes after them.", "values": {"bulk_modulus_in_GPa": null, "shear_modulus_in_GPa": null, "Young's_modulus_in_GPa": null}, "structure": {"cell": {"a": 6.677, "b": 8.887, "c": 7.159, "beta": 113.49}, "sites": [["Ca", "4e", 0, 0.3373, 0.25], ["Sn", "4a", 0, 0, 0], ["Si", "4e", 0, 0.6814, 0.25], ["O", "4e", 0, 0.0883, 0.25], ["O", "8f", 0.11, 0.213, 0.6286], ["O", "8f", 0.1748, 0.4332, 0.9131]], "relaxed_in": "SCAN", "starting_structure": "a measured one from the Crystallography Open Database"}, "notes_on_the_results": {"notes": ["Stiffness: a strain of about 1% moves atoms by up to 0.20 Å, too far for the stresses to be taken as linear in it, so there are no reliable elastic constants. The crystal is very soft along that motion, or unstable. Atoms of the site Ca move furthest, one of them roughly along c, under the strain ε₅ = −1.5%, ε₆ = +1.5% (x along a and y in the plane of a and b).", "A linear fit to the stresses all the same gives, in GPa, C₁₁ = 188, C₁₂ = 71.8, C₁₃ = 65.6, C₂₂ = 322, C₂₃ = 94.4, C₃₃ = 215, C₄₄ = 40.7, C₅₅ = 84.8, C₆₆ = 19.7, C₁₅ = 41.4, C₂₅ = 5.1, C₃₅ = −13.4, C₄₆ = 34.4 (atoms relaxed under strains of about 1%, x along a and y in the plane of a and b). By those the crystal would be mechanically unstable. These numbers may be far off, and don't count as results."]}, "run_times": {"this_calculation": ["The learned potential PET-OMat, finite-difference Hessian to precondition DFT's relaxation, 8 runs (16 atoms): 10 to 12 s each on 4 vCPUs (AMD EPYC), summing to 87 s.", "VASP, SCAN relaxation in a fixed cell for the elastic constants, 8 runs (16 atoms, 100 k-points): from 9.6 min (5 steps) to 46 min (8 steps) on 16 vCPUs, summing to 3.3 h.", "Together these used 52 vCPU-hours."]}}